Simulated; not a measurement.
{"formula": "NaEuPS4", "space_group": "P2_1/m", "property": "refractive index and optical absorption", "method": {"name": "r²SCAN by independent particles, moved to HSE06's gap, without excitons, local fields, phonons or spin–orbit coupling", "program": "dft", "known_error": "We have no test on magnets, and in our tests on 54 other crystals with direct gaps over 1.2 eV, it missed the refractive index measured below the gap by 3% on average."}, "notes": ["The onsets share the error of HSE06's gap. In our tests on three rock-salt chalcogenides of divalent europium, HSE06's gap was 1 to 1.5 eV narrower than the measured one, and we have no test on its other compounds.", "Coordinates of k are in the reciprocal axes of the conventional cell.", "The remaining notes are on the crystal's structure and ground state.", "r²SCAN can make the volume of a compound of divalent Eu 5% too small.", "r²SCAN puts europium's filled 4f states too high, so the real gap may be much wider than r²SCAN's.", "r²SCAN can choose the wrong magnetic order, or give one to a crystal that really has none."], "caution": "Some of these results are doubtful; see the notes after them.", "structure": {"cell": {"a": 6.508, "b": 6.556, "c": 8.225, "beta": 104.73}, "sites": [["Na", "2e", 0.2309, 0.25, 0.0451], ["Eu", "2e", 0.2234, 0.25, 0.546], ["P", "2e", 0.7828, 0.25, 0.7059], ["S", "2e", 0.5763, 0.25, 0.853], ["S", "2e", 0.6377, 0.25, 0.4533], ["S", "4f", 0.0171, 0.5029, 0.2455]], "relaxed_in": "r²SCAN", "starting_structure": "a calculated one from the Open Quantum Materials Database"}, "values": {"refractive_index_at_long_wavelengths": 2.09, "electronic_permittivity": 4.39, "refractive_index_at_589_nm": 2.26, "refractive_index_at_589_nm_by_polarisation": {"at 30° from c": 2.17, "along b": 2.31, "at 15° from a": 2.32}, "birefringence_at_long_wavelengths": 0.084, "birefringence_at_589_nm": 0.151, "abbe_number": null, "onset_of_direct_absorption_at_1_per_μm_eV": 2.2, "onset_above_band_gap_eV": 0.12, "onset_of_direct_absorption_at_10_per_μm_eV": 5.3, "direct_absorption_at_589_nm_per_μm": 0, "efficiency_of_an_ideal_solar_cell_0.5_μm_thick_by_direct_absorption_percent": 17.6}, "ground_state": {"method": "r²SCAN", "program": "dft", "energy_above_hull_meV_per_atom": 10, "magnetic_order": "ferromagnetic", "kind_of_order_is_decided_in_this_method": false}, "notes_on_the_results": {"notes": ["Every transition is moved up by 1.70 eV, which makes the least direct gap 2.11 eV, as in HSE06. The band gap in HSE06 is 2.08 eV, and without phonons nothing is absorbed between the two.", "The transition across r²SCAN's least direct gap, at the zone-boundary point k = (0.5, 0, 0), is forbidden or nearly so: its Kane energy 2|p|²/m is under 0.01 eV. No transition at that point up to 3.0 eV higher has a mean Kane energy of 1 eV.", "The polarisations' onsets lie close together: their spread, from where one reaches 1 per μm to where all do, is 0.07 eV.", "Up to 9 eV, the mean ε₂, smoothed by 0.1 eV, has peaks of 1.3 at 2.8 eV, 0.85 at 3.5 eV, 0.72 at 4.2 eV and 6.8 at 8.4 eV.", "The mean index rises by 0.0884 from 656 to 486 nm, for an Abbe number of 14.3, which doesn't count, since the crystal absorbs at or near those wavelengths.", "Sunlight (AM1.5G) offers 12.9 mA/cm² above the band gap of 2.08 eV, of which a film 500 nm thick on a mirror, with no reflection at its front, absorbs 10.8. With only the radiative loss of a perfect absorber with that gap, a film's efficiency would be 17.6%. That is as uncertain as the absorption near the edge.", "The shift exceeds the gap that it corrects, so the strength of the absorption near the edge is uncertain. Where that absorption is strong, the index is uncertain too, even at long wavelengths. In a magnet one shift for all transitions is crude, and those within an ion's own shell, which colour many such crystals, are missing. Local fields, which are strong in a molecule or a molecular ion, would lower the index most along its bonds, and can halve the birefringence. r²SCAN misplaces the f levels of Eu, so the transitions from or to them are unreliable.", "The remaining notes are on the crystal's structure and ground state.", "The crystal lies 10 meV per atom above another structure of this formula, one from our own calculations in space group Ama2.", "The magnetic order is undecided, since the lowest states are too close to rank with confidence."]}, "run_times": {"this_property": ["HSE06 single point with band energies (14 atoms, 24 k-points, bands at 5 k-points, spin-polarised): 33 s on 16 vCPUs (Intel Xeon).", "r²SCAN single point with independent-particle optics (14 atoms, 120 k-points, 60-point k-mesh for the optics, 149 bands, k·p interpolation between the k-points, spin-polarised): 44 s on 16 vCPUs (Intel Xeon).", "r²SCAN single point with independent-particle optics (14 atoms, 120 k-points, 1 k-point for the optics, 42 empty bands, spin-polarised): 42 s on 16 vCPUs (Intel Xeon).", "Together these used 32 vCPU-minutes."]}}